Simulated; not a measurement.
{"formula": "GaRh5S8", "space_group": "F-43m", "property": "plasma frequency and Fermi velocity", "method": {"name": "r²SCAN", "program": "The DFT code and BoltzTraP2 26.3.1", "known_error": "In our tests on 28 metals, its plasma frequencies missed the measured ones by 13% in the median and were mostly too high, most of all in the magnets Fe and FeSn, at 1.7 and 2.6 times the measured."}, "notes": ["BoltzTraP2 interpolated the bands from 196 irreducible k-points. The sums over the Fermi surface are at 300 K, without spin–orbit coupling, averaged over magnetic domains. The plasma frequency is Drude's, unscreened. All electrons are taken to have one mean free path λ, which isn't calculated. Correlations that make electrons heavier are left out.", "These are the figures of the magnetic order that is given, and can change much with that order.", "The remaining notes are on the crystal's structure and ground state.", "r²SCAN can give a metal moments that are too large, or that the real one lacks, and can choose the wrong order."], "caution": "The crystal's structure or ground state is in some doubt; see the notes after the results.", "structure": {"cell": {"a": 9.908}, "sites": [["Ga", "4a", 0, 0, 0], ["Rh", "4c", 0.25, 0.25, 0.25], ["Rh", "16e", 0.6225, 0.6225, 0.6225], ["S", "16e", 0.3854, 0.3854, 0.3854], ["S", "16e", 0.8644, 0.8644, 0.8644]], "relaxed_in": "r²SCAN", "starting_structure": "a calculated one from the Alexandria database"}, "values": {"plasma_frequency_eV": 0.96, "rms_fermi_velocity_1e5_m_per_s": 1.13, "resistivity_times_mean_free_path_1e-16_ohm_m2": 67.7, "spin_polarisation_of_current_percent": -100}, "ground_state": {"method": "r²SCAN", "program": "dft", "energy_above_hull_meV_per_atom": 51, "magnetic_order": "ferromagnetic"}, "notes_on_the_results": {"notes": ["The mean plasma frequency is 0.02 eV for the majority spin and 0.96 eV for the minority spin, which add in squares. In these sums the two spins have 0.00 and 0.48 states per eV and atom. With one relaxation time, the current's spin polarisation is 100%, in favour of the minority spin.", "The remaining notes are on the crystal's structure and ground state.", "A distortion to a lower symmetry strains the crystal by up to 1.2% and shifts atoms by up to 0.04 Å, which is averaged out in the structure that is given.", "The ground state leaves out spin–orbit coupling, which is strong on Rh, and can change or remove the moments, and with them the order and any gap."]}, "run_times": {"this_property": ["r²SCAN single point with band energies, 5 runs (14 atoms, 7×7×7 k-mesh, spin-polarised): from 19 s (bands at 40 k-points) to 75 s (bands at 320 k-points) on 16 vCPUs (AMD EPYC), summing to 3.6 min.", "BoltzTraP2, band interpolation and Boltzmann transport, 3 runs (14 atoms, 7 bands): from 3 s (102 irreducible k-points) to 4 s (196 irreducible k-points) on 4 vCPUs (AMD EPYC), summing to 11 s.", "Together these used 59 vCPU-minutes."]}}